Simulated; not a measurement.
{"formula": "Sm2Tl", "space_group": "Pmmn", "property": "Bader charges", "method": {"name": "r²SCAN, with Bader's analysis of the density", "program": "our DFT code", "known_error": "In our tests on ten compounds of lanthanides with 4f in the core, our DFT code's charge on the lanthanide was 0.03 to 0.08 e higher than VASP's, and no other element's differed by more."}, "notes": ["Sites are numbered by element in the order of the structure's list, and are given only where an element's atoms differ by 0.05 e or more.", "A Bader charge is not an oxidation state: in a salt it's usually smaller, and in an alloy it also counts how the atoms share the space.", "Our own script averages the atoms' charges, and gives any maximum of the density on a bond between two like atoms of a non-metal or metalloid to those atoms.", "Electrons between the atoms, as in an electride, count as an atom's unless the density has a maximum there.", "The values leave out spin–orbit coupling.", "The remaining notes are on the crystal's structure and ground state.", "Sm is calculated as trivalent, with its 4f electrons held in the core, so their moment and levels are left out. Its PAW file is pslibrary's, regenerated with an added f projector that was set by agreement with VASP.", "The ground state's values with spin–orbit coupling are our DFT code's without it, plus the changes that VASP finds in r²SCAN, since our DFT code can't add it with our PAW files that hold 4f electrons in the core.", "r²SCAN can give a metal moments that are too large, or that the real one lacks, and can choose the wrong order."], "caution": "The crystal's structure or ground state is in some doubt; see the notes after the results.", "structure": {"origin_choice": 2, "cell": {"a": 5.53, "b": 6.84, "c": 9.436}, "sites": [["Sm", "2a", 0.25, 0.25, 0.0755], ["Sm", "2b", 0.25, 0.75, 0.4047], ["Sm", "4e", 0.25, 0.5156, 0.7395], ["Tl", "2a", 0.25, 0.25, 0.416], ["Tl", "2b", 0.25, 0.75, 0.0762]], "relaxed_in": "r²SCAN", "starting_structure": "a measured one from the Crystallography Open Database"}, "values": {"mean_charges_e": {"Sm": 1.0, "Tl": -1.99}, "charges_of_unlike_sites_e": {"Sm1": 1.18, "Sm2": 1.11, "Sm3": 0.85}, "mean_basin_volumes_Å3": {"Sm": 24.4, "Tl": 40.4}}, "ground_state": {"method": "r²SCAN", "program": "our DFT code", "energy_above_hull_meV_per_atom": 3, "magnetic_order_without_4f_moments": "ferromagnetic", "kind_of_order_is_decided_in_this_method": false}, "notes_on_the_results": {"notes": ["The remaining notes are on the crystal's structure and ground state.", "The crystal's relaxation began in space group P6_3/mmc with 6 atoms in the primitive cell, and didn't keep that symmetry.", "The magnetic order is undecided, since the lowest states are too close to rank with confidence."]}, "run_times": {"this_property": ["Our DFT code, r²SCAN single point with Bader charges (24 atoms, 288 k-points, spin-polarised): 3.8 min on 16 vCPUs (AMD EPYC)."]}}